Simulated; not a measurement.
{"formula": "Ba2Fe3O8", "space_group": "P-1", "property": "Bader charges", "method": {"name": "r²SCAN+U (U = 2.5 eV on Fe), with Bader's analysis of the density", "program": "our DFT code", "known_error": "In our tests on over 100 crystals, our DFT code's and VASP's mean charges of an element differed by 0.01 e in the median, and by about 0.3 e at most, in perchlorates, where our DFT code's match a calculation with all the electrons."}, "notes": ["Sites are numbered by element in the order of the structure's list, and are given only where an element's atoms differ by 0.05 e or more.", "A Bader charge is not an oxidation state: in a salt it's usually smaller, and in an alloy it also counts how the atoms share the space.", "Our own script averages the atoms' charges, and gives any maximum of the density on a bond between two like atoms of a non-metal or metalloid to those atoms.", "The remaining notes are on the crystal's structure and ground state.", "In our tests on oxides, the gap in r²SCAN with a U missed measured ones by 0.5 eV on average, and was about as often too wide as too narrow.", "r²SCAN+U can choose the wrong magnetic order, or give one to a crystal that really has none.", "With a U, an order of the d orbitals can distort a crystal far more than it really does."], "caution": "The crystal's structure or ground state is in some doubt; see the notes after the results.", "structure": {"cell": {"a": 5.265, "b": 6.391, "c": 6.476, "alpha": 110.29, "beta": 112.62, "gamma": 94.62}, "sites": [["Ba", "2i", 0.2534, 0.7198, 0.4456], ["Fe", "1a", 0, 0, 0], ["Fe", "2i", 0.4206, 0.2716, 0.9681], ["O", "2i", 0.1019, 0.0242, 0.7617], ["O", "2i", 0.2507, 0.2878, 0.1844], ["O", "2i", 0.3051, 0.4718, 0.7899], ["O", "2i", 0.3613, 0.8746, 0.1546]], "relaxed_in": "r²SCAN+U (U = 2.5 eV on Fe)", "starting_structure": "a guess, made by putting other elements into a known structure and scaling its cell"}, "values": {"mean_charges_e": {"Ba": 1.64, "Fe": 1.9, "O": -1.12}, "charges_of_unlike_sites_e": {"Fe1": 1.97, "Fe2": 1.86, "O1": -1.09, "O2": -1.11, "O3": -1.14, "O4": -1.16}, "mean_basin_volumes_Å3": {"Ba": 23.8, "Fe": 7.6, "O": 14.0}}, "ground_state": {"method": "r²SCAN+U", "program": "our DFT code", "energy_above_hull_meV_per_atom": 54, "magnetic_order": "antiferromagnetic"}, "notes_on_the_results": {"notes": ["The remaining notes are on the crystal's structure and ground state.", "The crystal's relaxation began in space group C2/m with 13 atoms in the primitive cell, and didn't keep that symmetry.", "Against the structure on which the magnetic orders were first compared, the lowest one's relaxation strains the crystal by up to 8.4% and shifts atoms by up to 0.92 Å."]}, "run_times": {"this_property": ["Our DFT code, r²SCAN+U single point with Bader charges (26 atoms, 126 k-points, spin-polarised): 55 s on 16 vCPUs (AMD EPYC)."]}}